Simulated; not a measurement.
{"series": "added HX (5.2 per nm², or 2/3 for each (1×1) cell of the unreconstructed face), on Si(111), with one H on each top Si atom", "what_changes": "the halogen X", "about": "These values are gathered from the members' own records, and the series may have further members that aren't given here. A pair of members is compared in the methods that have both. The methods disagree on it if two put it in opposite orders, each by more than any stated margin, and it's otherwise too close to tell if one is within that margin. Signs are counted likewise. A percentage is null where the mean size is within the margin. Agreement between methods doesn't show that they're right.", "quantities": [{"quantity": "the mean energy of HX(g) → HX(surface, split or whole), in eV", "methods_and_checks": ["r²SCAN+rVV10, on the lowest structures that a search on learned potentials and DFT's relaxations found. A mean or a change counts from the starting surface. RPBE, rev-vdW-DF2 and HSE06 are single points on the r²SCAN+rVV10 structures and lattice, and of those only rev-vdW-DF2 has dispersion. The cell keeps the untreated lattice, so a modified layer can be strained. Energies have no zero-point, thermal or spin–orbit terms, and none is a barrier. Against measurements, r²SCAN+rVV10 overbound atoms on metals by a mean 12% of their bonds (28% for halogens), where RPBE erred by 5%, and its shifts of levels were off by 38%. Both missed our marks. No binding energy was checked on a semiconductor."], "members": [{"member": "F", "note": "Back bonds broken in the cell: 6. Added atoms that lie beneath a neighbour: 0. Atoms other than H, N, O, S and halogens that lie over 1.2 Å from the starting places that they best match: 2 Si (up to 4.6 Å; 2 lifted by over 1.5 Å, and at most 3.3). Still whole: 0 of the 6 HF.", "r²SCAN+rVV10": -1.13, "RPBE": -0.73, "rev-vdW-DF2": -1.01, "HSE06": -0.91}, {"member": "Cl", "note": "Back bonds broken in the cell: 6. Added atoms that lie beneath a neighbour: 1. Atoms other than H, N, O, S and halogens that lie over 1.2 Å from the starting places that they best match: 3 Si (up to 4.3 Å; 3 lifted by over 1.5 Å, and at most 3.6). Still whole: 0 of the 6 HCl.", "r²SCAN+rVV10": -0.71, "RPBE": -0.38, "rev-vdW-DF2": -0.66, "HSE06": -0.52}], "agreement": {"margin": 0.03, "all methods": {"on_each_member's_sign": {"agree": 2, "disagree": 0}, "on_each_pair's_order": {"agree": 1, "disagree": 0}}, "RPBE against r²SCAN+rVV10": {"on_each_member's_sign": {"agree": 2, "disagree": 0}, "on_each_pair's_order": {"agree": 1, "disagree": 0}, "mean_difference": 0.365, "mean_absolute_difference_as_percent_of_the_mean_size": 39.7, "mean_absolute_difference_in_changes_between_members_as_percent_of_their_mean_size": 16.7}, "rev-vdW-DF2 against r²SCAN+rVV10": {"on_each_member's_sign": {"agree": 2, "disagree": 0}, "on_each_pair's_order": {"agree": 1, "disagree": 0}, "mean_difference": 0.085, "mean_absolute_difference_as_percent_of_the_mean_size": 9.2, "mean_absolute_difference_in_changes_between_members_as_percent_of_their_mean_size": 16.7}, "HSE06 against r²SCAN+rVV10": {"on_each_member's_sign": {"agree": 2, "disagree": 0}, "on_each_pair's_order": {"agree": 1, "disagree": 0}, "mean_difference": 0.205, "mean_absolute_difference_as_percent_of_the_mean_size": 22.3, "mean_absolute_difference_in_changes_between_members_as_percent_of_their_mean_size": 7.1}}}, {"quantity": "the rise of the vacuum level over the slab's inside, in eV", "methods_and_checks": ["r²SCAN+rVV10, on the lowest structures that a search on learned potentials and DFT's relaxations found. A mean or a change counts from the starting surface. RPBE, rev-vdW-DF2 and HSE06 are single points on the r²SCAN+rVV10 structures and lattice, and of those only rev-vdW-DF2 has dispersion. The cell keeps the untreated lattice, so a modified layer can be strained. Energies have no zero-point, thermal or spin–orbit terms, and none is a barrier. Against measurements, r²SCAN+rVV10 overbound atoms on metals by a mean 12% of their bonds (28% for halogens), where RPBE erred by 5%, and its shifts of levels were off by 38%. Both missed our marks. No binding energy was checked on a semiconductor. A rebuilt layer's shift of levels depends on the structure that its search ended in, which all the methods share. In 76 such layers a second search moved it by a mean 22% (0.24 eV) in r²SCAN+rVV10, and by up to 2 eV, with a change of sign. It moved 78 plain overlayers' shifts by a mean 4%, and seven of those by 0.05 to 0.5 eV."], "members": [{"member": "F", "r²SCAN+rVV10": 0.92, "RPBE": 0.89, "rev-vdW-DF2": 0.91, "HSE06": 1.0}, {"member": "Cl", "r²SCAN+rVV10": 0.63, "RPBE": 0.62, "rev-vdW-DF2": 0.61, "HSE06": 0.68}], "agreement": {"margin": 0.03, "all methods": {"on_each_member's_sign": {"agree": 2, "disagree": 0}, "on_each_pair's_order": {"agree": 1, "disagree": 0}}, "RPBE against r²SCAN+rVV10": {"on_each_member's_sign": {"agree": 2, "disagree": 0}, "on_each_pair's_order": {"agree": 1, "disagree": 0}, "mean_difference": -0.02, "mean_absolute_difference_as_percent_of_the_mean_size": 2.6, "mean_absolute_difference_in_changes_between_members_as_percent_of_their_mean_size": 6.9}, "rev-vdW-DF2 against r²SCAN+rVV10": {"on_each_member's_sign": {"agree": 2, "disagree": 0}, "on_each_pair's_order": {"agree": 1, "disagree": 0}, "mean_difference": -0.015, "mean_absolute_difference_as_percent_of_the_mean_size": 1.9, "mean_absolute_difference_in_changes_between_members_as_percent_of_their_mean_size": 3.4}, "HSE06 against r²SCAN+rVV10": {"on_each_member's_sign": {"agree": 2, "disagree": 0}, "on_each_pair's_order": {"agree": 1, "disagree": 0}, "mean_difference": 0.065, "mean_absolute_difference_as_percent_of_the_mean_size": 8.4, "mean_absolute_difference_in_changes_between_members_as_percent_of_their_mean_size": 10.3}}}, {"quantity": "the energy to take off SiX₃(g), in eV", "methods_and_checks": ["r²SCAN+rVV10. Each value is one local removal from the lowest structure that a search found, with ligands from within 5 Å. What stays behind was only relaxed, so a value is an upper bound, and can jump by several eV between members with the atom that was within reach and how well its hole heals. All the methods share those structures, so their agreement doesn't make such a jump a trend in etching. None has been checked against a measurement. RPBE, rev-vdW-DF2 and HSE06 are single points on the r²SCAN+rVV10 structures and lattice, and of those only rev-vdW-DF2 has dispersion. The cell keeps the untreated lattice, so a modified layer can be strained. Energies have no zero-point, thermal or spin–orbit terms, and none is a barrier."], "members": [{"member": "F", "note": "Bonds cut: 1 Si–Si. It had 3 of its 3 ligands already.", "r²SCAN+rVV10": 2.98, "RPBE": 2.37, "rev-vdW-DF2": 2.91, "HSE06": 2.81}, {"member": "Cl", "note": "Bonds cut: 1 Si–Si, 1 Si–H and 1 Si–Cl. It had 2 of its 3 ligands, and took 1 from other atoms.", "r²SCAN+rVV10": 3.3, "RPBE": 2.41, "rev-vdW-DF2": 3.28, "HSE06": 2.94}], "agreement": {"margin": 0.03, "all methods": {"on_each_member's_sign": {"agree": 2, "disagree": 0}, "on_each_pair's_order": {"agree": 1, "disagree": 0}}, "RPBE against r²SCAN+rVV10": {"on_each_member's_sign": {"agree": 2, "disagree": 0}, "on_each_pair's_order": {"agree": 1, "disagree": 0}, "mean_difference": -0.75, "mean_absolute_difference_as_percent_of_the_mean_size": 23.9, "mean_absolute_difference_in_changes_between_members_as_percent_of_their_mean_size": 87.5}, "rev-vdW-DF2 against r²SCAN+rVV10": {"on_each_member's_sign": {"agree": 2, "disagree": 0}, "on_each_pair's_order": {"agree": 1, "disagree": 0}, "mean_difference": -0.045, "mean_absolute_difference_as_percent_of_the_mean_size": 1.4, "mean_absolute_difference_in_changes_between_members_as_percent_of_their_mean_size": 15.6}, "HSE06 against r²SCAN+rVV10": {"on_each_member's_sign": {"agree": 2, "disagree": 0}, "on_each_pair's_order": {"agree": 1, "disagree": 0}, "mean_difference": -0.265, "mean_absolute_difference_as_percent_of_the_mean_size": 8.4, "mean_absolute_difference_in_changes_between_members_as_percent_of_their_mean_size": 59.4}}}, {"quantity": "the energy to take off SiX₂(g), in eV", "methods_and_checks": ["r²SCAN+rVV10. Each value is one local removal from the lowest structure that a search found, with ligands from within 5 Å. What stays behind was only relaxed, so a value is an upper bound, and can jump by several eV between members with the atom that was within reach and how well its hole heals. All the methods share those structures, so their agreement doesn't make such a jump a trend in etching. None has been checked against a measurement. RPBE, rev-vdW-DF2 and HSE06 are single points on the r²SCAN+rVV10 structures and lattice, and of those only rev-vdW-DF2 has dispersion. The cell keeps the untreated lattice, so a modified layer can be strained. Energies have no zero-point, thermal or spin–orbit terms, and none is a barrier."], "members": [{"member": "F", "note": "Bonds cut: 1 Si–Si and 1 Si–F. It had 2 of its 2 ligands already. With the rest in its lowest known form it would be 1.88 eV in r²SCAN+rVV10.", "r²SCAN+rVV10": 2.14, "RPBE": 1.35, "rev-vdW-DF2": 1.74, "HSE06": 1.82}, {"member": "Cl", "note": "Bonds cut: 1 Si–Si and 1 Si–H. It had 2 of its 2 ligands already.", "r²SCAN+rVV10": 1.96, "RPBE": 1.0, "rev-vdW-DF2": 1.68, "HSE06": 1.48}], "agreement": {"margin": 0.03, "all methods": {"on_each_member's_sign": {"agree": 2, "disagree": 0}, "on_each_pair's_order": {"agree": 1, "disagree": 0}}, "RPBE against r²SCAN+rVV10": {"on_each_member's_sign": {"agree": 2, "disagree": 0}, "on_each_pair's_order": {"agree": 1, "disagree": 0}, "mean_difference": -0.875, "mean_absolute_difference_as_percent_of_the_mean_size": 42.7, "mean_absolute_difference_in_changes_between_members_as_percent_of_their_mean_size": 94.4}, "rev-vdW-DF2 against r²SCAN+rVV10": {"on_each_member's_sign": {"agree": 2, "disagree": 0}, "on_each_pair's_order": {"agree": 1, "disagree": 0}, "mean_difference": -0.34, "mean_absolute_difference_as_percent_of_the_mean_size": 16.6, "mean_absolute_difference_in_changes_between_members_as_percent_of_their_mean_size": 66.7}, "HSE06 against r²SCAN+rVV10": {"on_each_member's_sign": {"agree": 2, "disagree": 0}, "on_each_pair's_order": {"agree": 1, "disagree": 0}, "mean_difference": -0.4, "mean_absolute_difference_as_percent_of_the_mean_size": 19.5, "mean_absolute_difference_in_changes_between_members_as_percent_of_their_mean_size": 88.9}}}]}